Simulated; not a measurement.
{"material": "amorphous Si₄₂B₃₇Al₂₁ oxynitride with 47% N", "family": "silicate glasses and oxynitrides", "design": {"base": "Si", "second": "Al", "second_percent": 21, "third": "B", "third_percent": 37, "fourth": null, "fourth_percent": 0, "nitrogen": 47}, "nominal_atomic_percent": {"Al": 8.81, "B": 15.52, "N": 27.29, "O": 30.77, "Si": 17.61}, "method": "One cell of this glass, which learned potentials quenched from the melt and DFT then relaxed. One cell's values scatter about the glass's. Springs kept the hot anions from pairing. So fast a quench leaves more disorder than a real glass has, and the composition may really crystallise or unmix. VASP then calculated the cells in r²SCAN+rVV10 at one k-point, without spin. A cell counts as relaxed if no force is over 0.15 eV/Å. A learned potential proposes how the ions follow a strain or a field, and directions in which it slides are pinned. That can leave one cell's modulus a fifth too high. The moduli are Voigt's averages, an upper bound. Neighbours are counted within 1.32 times the cation's usual distance to its three nearest anions, and their means are over the cations. The mean bond length averages each kind of bond's median. The formation energy is from the elements' crystals and molecules, whose runs had their own cutoff and k-meshes, with no correction. The electrons' responses are plain r²SCAN's. The spectrum is of independent electrons on a finer mesh, with the empty bands raised by HSE06's shift. Tauc's line is fitted where α is 30,000 to 200,000 per cm, and no gap is given where it ends well below the cells' lowest transitions. The index is at 633 nm, from ε∞ in a finite field, with that spectrum's dispersion.", "check_against_measurements": {"summary": "Against measurements on dense films and bulk glasses of oxides and oxynitrides, this method's mean error, and its root-mean-square error in a change, were: density 1% low and 5% (45 cases); Young's modulus 18% low and 21% (29 cases); index 1% high and 3% (34 cases); dielectric constant κ 3% low and 37% (76 cases); Tauc gap 13% low and 23% (31 cases, and 1 with no value). Over amorphous materials of all sorts, they were 1% high and 2% for 50 bond lengths, and 1% high and 13% for 53 coordination numbers. No formation energy or thermal conductivity was compared.", "properties": {"density": {"bar": "met", "least_change_taken_as_resolved": "12%"}, "Young's modulus": {"bar": "missed, with an error in a change of 21% (23% among films), against a bar of 11% and 64% for predicting no change", "least_change_taken_as_resolved": "26%"}, "refractive index": {"bar": "missed, with an error in a change of 4.1% among films, against a bar of 3.5% and 19% for predicting no change", "least_change_taken_as_resolved": "7%"}, "dielectric constant κ": {"bar": "missed, with an error in a change of 37% (45% among films), against a bar of 15% and 90% for predicting no change", "least_change_taken_as_resolved": "57%"}, "Tauc gap": {"bar": "missed, with an error in a change of 23%, against a bar of 9% and 39% for predicting no change", "least_change_taken_as_resolved": "26%"}, "mean bond length": {"bar": "missed, with an error in a change of 2.7% among films, against a bar of 2% and 22% for predicting no change", "least_change_taken_as_resolved": "4%"}, "mean coordination number": {"bar": "missed, with an error in a change of 13% (15% among films), against a bar of 10% and 69% for predicting no change", "least_change_taken_as_resolved": "17%"}}}, "caution": "Some of these results are doubtful; see the notes after them.", "atoms_in_the_cell": {"Al": 9, "B": 15, "N": 28, "O": 30, "Si": 18}, "density_g_per_cm3": 2.588, "youngs_modulus_gpa": 135.49, "mean_coordination": 3.595, "mean_bond_length_angstrom": 1.639, "formation_energy_ev_per_atom": -1.909, "static_dielectric_constant": 6.138, "refractive_index": 1.761, "tauc_gap_ev": 5.018, "bulk_modulus_gpa": 90.517, "shear_modulus_gpa": 54.173, "electronic_dielectric_constant": 3.034, "hse06_gap_between_levels_at_gamma_ev": 4.212, "failures": [], "structure_from_the_learned_potential": {"cubic_cell_side_angstrom": 10.457, "positions_angstrom": {"Al": [[6.468, 3.649, 0.891], [0.156, 3.825, 3.107], [5.651, 4.175, 3.748], [7.02, 6.051, 2.582], [10.022, 10.319, 0.93], [1.99, 1.475, 6.449], [2.69, 3.033, 3.736], [1.532, 4.812, 6.022], [6.737, 8.088, 6.8]], "B": [[3.355, 3.853, 7.058], [7.904, 7.586, 9.567], [2.293, 1.474, 10.445], [3.479, 0.242, 8.66], [9.119, 8.22, 7.475], [5.799, 3.7, 6.555], [0.69, 0.138, 5.02], [9.74, 5.57, 9.059], [2.679, 0.448, 3.922], [5.443, 9.388, 4.529], [2.606, 10.252, 1.645], [0.77, 1.443, 2.037], [9.118, 1.651, 3.4], [4.903, 0.103, 2.574], [1.272, 8.13, 7.497]], "N": [[6.846, 6.479, 9.418], [6.051, 7.276, 1.57], [5.05, 7.4, 7.154], [10.226, 8.586, 1.557], [1.955, 3.199, 7.135], [1.57, 10.068, 4.184], [5.676, 0.16, 3.779], [9.137, 3.02, 3.728], [4.135, 7.35, 9.964], [7.94, 8.643, 8.272], [6.43, 3.534, 5.271], [9.901, 1.084, 2.29], [9.376, 6.817, 9.783], [3.138, 5.206, 6.845], [0.021, 8.467, 7.55], [3.59, 0.933, 9.927], [0.458, 4.728, 9.26], [6.621, 9.142, 5.336], [1.577, 2.651, 10.053], [7.812, 9.132, 2.753], [2.591, 7.807, 7.493], [5.52, 10.094, 1.318], [3.457, 0.373, 2.68], [0.217, 0.937, 5.97], [4.008, 3.924, 2.992], [3.458, 6.582, 2.179], [6.912, 4.277, 2.485], [1.531, 0.635, 1.022]], "O": [[6.337, 4.439, 7.569], [4.385, 9.666, 8.497], [0.307, 5.995, 6.072], [3.199, 6.713, 4.888], [8.664, 6.577, 2.329], [7.409, 3.848, 9.921], [1.526, 7.038, 0.184], [8.81, 2.994, 6.303], [1.421, 4.155, 4.39], [2.579, 0.479, 7.695], [4.502, 8.549, 4.01], [8.273, 0.637, 7.485], [8.807, 5.154, 8.144], [8.535, 5.311, 4.874], [1.383, 2.501, 2.647], [5.608, 6.09, 3.942], [9.187, 0.136, 9.926], [2.675, 4.691, 0.598], [8.396, 0.82, 4.27], [4.504, 3.149, 6.827], [6.505, 0.46, 9.422], [8.512, 7.347, 6.501], [7.641, 8.609, 0.108], [5.538, 2.223, 0.753], [10.209, 2.17, 8.217], [0.253, 4.585, 1.551], [2.786, 9.025, 1.178], [2.886, 1.595, 4.815], [5.108, 5.022, 0.58], [9.742, 7.739, 4.289]], "Si": [[4.076, 8.093, 8.405], [8.14, 3.685, 4.986], [3.613, 6.752, 6.465], [3.803, 4.95, 1.686], [1.182, 4.214, 0.293], [0.925, 3.19, 8.563], [2.992, 7.493, 0.798], [9.4, 1.639, 6.929], [4.247, 6.993, 3.666], [7.955, 10.328, 8.92], [7.307, 4.932, 8.761], [5.315, 0.814, 0.058], [9.142, 8.035, 2.785], [10.456, 7.415, 0.422], [7.307, 10.118, 4.069], [9.448, 6.546, 5.373], [5.581, 6.581, 0.099], [6.704, 8.825, 1.436]]}}, "structure_relaxed_by_dft": {"cubic_cell_side_angstrom": 10.459, "positions_angstrom": {"Al": [[6.473, 3.647, 0.892], [0.157, 3.87, 3.097], [5.664, 4.159, 3.741], [7.026, 6.044, 2.581], [10.028, 10.316, 0.931], [1.987, 1.466, 6.444], [2.677, 3.025, 3.728], [1.537, 4.818, 6.024], [6.743, 8.092, 6.806]], "B": [[3.362, 3.85, 7.052], [7.911, 7.576, 9.581], [2.297, 1.486, 10.441], [3.492, 0.252, 8.667], [9.12, 8.239, 7.487], [5.811, 3.689, 6.55], [0.661, 0.102, 5.026], [9.744, 5.58, 9.054], [2.663, 0.43, 3.91], [5.444, 9.397, 4.54], [2.596, 10.247, 1.629], [0.758, 1.468, 2.012], [9.123, 1.666, 3.38], [4.892, 0.102, 2.572], [1.268, 8.138, 7.51]], "N": [[6.848, 6.477, 9.419], [6.056, 7.267, 1.57], [5.05, 7.409, 7.15], [10.231, 8.584, 1.572], [1.954, 3.196, 7.122], [1.545, 10.075, 4.169], [5.667, 0.165, 3.781], [9.152, 3.032, 3.723], [4.132, 7.324, 9.966], [7.94, 8.654, 8.281], [6.445, 3.537, 5.267], [9.887, 1.106, 2.26], [9.376, 6.825, 9.782], [3.141, 5.205, 6.863], [0.018, 8.489, 7.551], [3.599, 0.95, 9.93], [0.466, 4.743, 9.249], [6.632, 9.155, 5.347], [1.591, 2.668, 10.045], [7.807, 9.139, 2.762], [2.591, 7.801, 7.506], [5.52, 10.087, 1.325], [3.448, 0.349, 2.675], [0.216, 0.917, 5.989], [4.016, 3.906, 2.993], [3.456, 6.583, 2.184], [6.932, 4.267, 2.486], [1.529, 0.645, 1.016]], "O": [[6.331, 4.433, 7.573], [4.386, 9.656, 8.533], [0.32, 6.01, 6.086], [3.196, 6.699, 4.893], [8.671, 6.585, 2.354], [7.414, 3.845, 9.923], [1.515, 7.015, 0.202], [8.817, 2.988, 6.3], [1.425, 4.163, 4.39], [2.602, 0.486, 7.688], [4.513, 8.54, 4.03], [8.274, 0.642, 7.492], [8.809, 5.156, 8.142], [8.549, 5.32, 4.886], [1.374, 2.538, 2.614], [5.61, 6.08, 3.928], [9.202, 0.126, 9.921], [2.682, 4.686, 0.61], [8.406, 0.827, 4.262], [4.511, 3.142, 6.81], [6.51, 0.468, 9.428], [8.51, 7.353, 6.511], [7.64, 8.609, 0.116], [5.548, 2.214, 0.774], [10.211, 2.185, 8.222], [0.251, 4.639, 1.539], [2.776, 9.033, 1.12], [2.866, 1.588, 4.808], [5.117, 5.011, 0.591], [9.738, 7.763, 4.311]], "Si": [[4.078, 8.085, 8.412], [8.157, 3.688, 4.981], [3.611, 6.747, 6.475], [3.807, 4.944, 1.699], [1.185, 4.231, 0.282], [0.932, 3.201, 8.555], [2.988, 7.489, 0.794], [9.408, 1.636, 6.935], [4.244, 6.993, 3.671], [7.956, 10.332, 8.927], [7.308, 4.927, 8.758], [5.316, 0.808, 0.067], [9.146, 8.053, 2.8], [10.442, 7.381, 0.46], [7.303, 10.133, 4.077], [9.456, 6.559, 5.393], [5.583, 6.575, 0.098], [6.706, 8.82, 1.443]]}}, "notes_on_the_results": {"known_limit": "Over the 6 cells of amorphous Si₄₂B₃₇Al₂₁ oxynitride with 47% N, 6 of the 92 B atoms have only two neighbours. The learned potential's fast quench often leaves such atoms, so boron's coordination here, and the properties that depend on it, needn't be a real glass's."}, "run_times": ["melt and quench on the learned potential PET-MAD-S 1.6 (with VASP's single points, to correct its pressure), 6 runs (98 to 100 atoms): 7,083 to 8,853 s each on 4 vCPUs (AMD EPYC).", "r²SCAN+rVV10 relaxation in VASP, 6 runs (98 to 100 atoms): 275 to 620 s each on 16 vCPUs (AMD EPYC, Intel Xeon).", "r²SCAN response to a field in VASP, 4 runs (98 to 100 atoms): 802 to 1,336 s each on 16 vCPUs (AMD EPYC).", "r²SCAN+rVV10 force constants in VASP, 4 runs (98 to 100 atoms): 413 to 585 s each on 16 vCPUs (AMD EPYC).", "r²SCAN+rVV10 elastic constants in VASP, 6 runs (98 to 100 atoms): 488 to 1,111 s each on 16 vCPUs (AMD EPYC, Intel Xeon).", "HSE06 levels in VASP, 4 runs (98 to 100 atoms): 80 to 176 s each on 16 vCPUs (AMD EPYC, Intel Xeon).", "r²SCAN optical spectrum in VASP, 4 runs (98 to 100 atoms): 319 to 733 s each on 16 vCPUs (AMD EPYC, Intel Xeon)."]}